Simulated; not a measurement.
{"formula": "BaSi(PO4)2", "space_group": "C2/m", "property": "point defect", "of": {"defect": "Cl on O's site", "site": ["O", "4i", 0.3203, 0, 0.8793]}, "method": {"name": "DD-RSH-CAM supercell at one k-point, with the atoms held where r²SCAN left them after a search in PBEsol, and corrected for its size", "program": "VASP 6.6.1, with our DFT code for the band gap and the permittivities, and pydefect 0.10.1 for the correction", "known_error": "Seventeen donors' levels were 0.19 eV from measured ones on average, but the six deeper than 0.1 eV were 0.4 off and the worst 1.7."}, "notes": ["Only the nearest neighbours are listed, so longer bonds may be left out.", "In our tests on nine oxides of Zn, Cd or main-group metals, DD-RSH-CAM's gap was always wider than the measured one, by 0.7 eV on average. So this gap may be too wide, and levels may lie nearer one edge or both than is given.", "The remaining notes are on the crystal's structure and ground state.", "The gap in r²SCAN is typically 20 to 30% too narrow, by our tests."], "caution": "Some of these results are doubtful; see the notes after them.", "structure": {"cell": {"a": 7.902, "b": 4.974, "c": 7.658, "beta": 94.73}, "sites": [["Ba", "2a", 0, 0, 0], ["Si", "2c", 0, 0, 0.5], ["P", "4i", 0.3658, 0, 0.6909], ["O", "4i", 0.2171, 0, 0.5524], ["O", "4i", 0.3203, 0, 0.8793], ["O", "8j", 0.0233, 0.2478, 0.3348]], "relaxed_in": "r²SCAN", "starting_structure": "a calculated one from the Open Quantum Materials Database"}, "values": {"host_band_gap_eV": 9.9, "stable_charges": [1, -1], "transition_levels": [{"charges": "+1/-1", "above_valence_band_eV": 6.06, "below_conduction_band_eV": 3.84}]}, "ground_state": {"method": "r²SCAN", "program": "our DFT code", "energy_above_hull_meV_per_atom": 0, "magnetic_order": "none"}, "notes_on_the_results": {"notes": ["Charges from +1 to −1 were calculated, in a supercell of 96 atoms whose images lie 10.5 Å apart. There, at one mean-value k-point, away from Γ, VASP relaxed 13 defect structures with PBEsol, and then, with r²SCAN, the best at each charge that the defect held. A relaxation stops, often at its first step in the second functional, once it is predicted to gain under 4 meV more in the first or 8 meV in the second, and that gain is counted. One that runs out of steps may have up to 50 meV left. The size correction (after Kumagai and Oba) uses a static permittivity of 7.1 to 9.3 by axis. Of three sites it is on the one that is lowest at a charge of +1, by 0.93 and 1.74 eV in PBEsol. Its other charges were started only there, and on another site its levels may differ.", "VASP then ran DD-RSH-CAM on three of the defect's structures and on the perfect cell, with the atoms held. Those are the states that were stable in r²SCAN or might become so, and the hybrid hasn't tested any other charge. The valence-band top is the perfect cell's highest level, moved by r²SCAN's step from its k-point to the true top, and the gap of 9.9 eV is DD-RSH-CAM's by our DFT code. DD-RSH-CAM's share of exact exchange falls from 100% at short range to 37% at long range, which is the inverse of the crystal's electronic permittivity, and is half way between at 0.3 Å.", "As the Fermi level rises through the gap, the defect's charge goes from +1 to −1. (+1/−1) lies 6.06 eV above the valence-band top and 3.84 eV below the conduction-band bottom. It takes more than one electron at once (negative U), and there the charge 0 lies 0.40 eV higher.", "Counting from the valence-band top, the study from r²SCAN's energies, in HSE06's gap of 7.4 eV, has (+1/−1) at 4.20 eV. That puts (+1/−1) 3.19 eV below HSE06's conduction-band bottom.", "At a charge of +1, it has 1 P at 2.06 Å and 1 Ba at 3.00 Å, where O had 1 P at 1.52 Å and 1 Ba at 2.77 Å, and lies 0.4 Å off the site. At a charge of −1, it has 3 Ba at 2.78 to 3.03 Å, 7 O at 2.78 to 3.16 Å and 4 P at 2.98 to 3.32 Å, where O had 1 P at 1.52 Å and 3 Ba at 2.77 to 2.97 Å, and lies 1.7 Å off the site.", "At a charge of −1, DD-RSH-CAM leaves a force of 1.4 eV/Å, net of any in the perfect cell, on an atom, so that state might gain up to some tenths of an eV by relaxing."]}, "run_times": {"this_property": ["Our DFT code, r²SCAN DFPT permittivity and Born charges with their ground state (12 atoms, 64 k-points, further k-points of its own for the field's response): 9 s on 16 vCPUs (AMD EPYC).", "Our DFT code, RPA@r²SCAN dielectric matrix at one q-point with its ground state (12 atoms, 3 k-points, 1,346 empty bands, 150 eV screening cutoff): 17 s on 16 vCPUs (AMD EPYC).", "Our DFT code, DD-RSH-CAM single point (12 atoms, 36 k-points): 27 s on 16 vCPUs (AMD EPYC).", "Our DFT code, DD-RSH-CAM's screened stand-in single point with band energies (12 atoms, 36 k-points, bands at 2 k-points): 41 s on 16 vCPUs (AMD EPYC).", "Our DFT code, r²SCAN single point (12 atoms, 64 k-points): 7 s on 4 vCPUs (AMD EPYC).", "Our DFT code, HSE06 single point with band energies (12 atoms, 36 k-points, bands at 2 k-points): 30 s on 16 vCPUs (AMD EPYC).", "Our DFT code, r²SCAN single point with band energies (12 atoms, 147 k-points, bands at 4 k-points): 12 s on 4 vCPUs (AMD EPYC).", "Our DFT code, r²SCAN DFPT Γ-point phonons, permittivity and Born charges with their ground state (12 atoms, 64 k-points, further k-points of its own for the field's response): 18 s on 16 vCPUs (AMD EPYC).", "pydefect, finite-size charge corrections, 14 runs: 2 to 3 s each on 4 vCPUs (AMD EPYC), summing to 35 s.", "Its runs, timed or not, include those on the perfect crystal, and the semilocal search for the defect's structures."]}}